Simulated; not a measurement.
{"material": "amorphous Si₀.₆Sc₀.₄O₁.₈ on Si₃Ge", "family": "amorphous insulators on silicon, germanium and other cubic channels", "design": {"channel": "Si3Ge", "host": "Si", "guest": "Sc", "share": 0.4, "nitrogen": 0}, "what": "one periodic stack of amorphous Si₀.₆Sc₀.₄O₁.₈ and Si₃Ge(001), with two interfaces", "formula": "Sc18Ge24O97Si91", "method": "A stack is periodic, with two abrupt interfaces on Si₃Ge(001), and has no native oxide, interlayer, hydrogen or fixed charge. The insulator has just enough extra anions to take the electrons of the faces' cut bonds. The channel is an unstrained, ordered cell of eight atoms, and not a random alloy. The insulator was melted and quenched between the faces by the learned potential PET-MAD, with every mass set to 25 u, under restraints that keep the channel whole, its back bonds free of anions, the anions apart and the film unpolarised. Then r²SCAN relaxed it for up to about eight steps at one k-point, with the channel's inner planes held, and lined up the two sides by the potentials at their atoms. The insulator's edges are medians over 6 cells of the glass alone, which PET-MAD quenched and r²SCAN relaxed. They are from PBE0 with 1/ε∞ of exact exchange, in one snapshot of PET-MAD's zero-point and 300 K vibrations. The channel's edges are HSE06's at r²SCAN's lattice, with the valence edge raised as spin–orbit coupling raises r²SCAN's. The code is our DFT code, but for the channel's lattice and spin–orbit shift and the glass's ε∞, which are VASP's.", "check_against_measurements": {"summary": "This method failed its check, against internal photoemission from one group on 12 channels and photoemission from seven groups on silicon. Between channels, a change in the insulator's conduction edge over the channel's valence edge was 0.68 eV off (root mean square), where 0.5 was allowed and predicting no change gives 0.70. A change of insulator was 0.69 eV off for electrons, against 0.64, and 0.87 for holes, against 0.92. Without silica, both were about twice as far off as predicting no change. Against internal photoemission, the conduction edges of insulators other than silica lay 0.5 eV too low on silicon, on average, and 0.5 eV too high on germanium. Barriers for holes were 0.7 eV too high on average, and Al₂O₃'s and HfO₂'s on silicon 0.9 to 2.3 eV too high. Nine of the alloy channels weren't compared, SiGe among them. The channel's gap, which the barrier for electrons subtracts, is unchecked, as are the density, the permittivity and the bonds.", "properties": {}}, "caveats": ["The potential feels no long-range field, and it sets where the ions near the interface end up, and so the interface's dipole. Melting eight pairs again in r²SCAN moved their mean barriers by up to 0.7 eV, and the standard errors leave that out.", "A stack has a gap if r²SCAN gives it over 0.3 eV at its one k-point. The others are averaged in, and the mean is unsound if they are the majority.", "By our own rule, a cell is partly crystallised if its cations' strongest Bragg peak is over half a perfect crystal's. Glassy ones have 0.15 to 0.4 of it, and some lie between.", "The hybrid's gaps of these glasses can miss those of real films by about 2 eV either way. Silica's is 9.9 eV against a measured 8.9 (Afanas'ev and Stesmans, 2000)."], "against_photoemission": "This very pair wasn't compared. In the check's Si₀.₆Hf₀.₄O₂ on Si, the insulator's conduction edge over the channel's valence edge is 0.28 eV above one group's measured value, and the barrier for holes is 1.22 eV above one group's measured value. In the check's SiO₂ on Si, the insulator's conduction edge over the channel's valence edge is 0.11 eV below the median of 3 series of measurements (whose values span 0.2 eV), and the barrier for holes is 1.13 eV above the median of 5 series of measurements (whose values span 0.5 eV). This design may miss by another amount.", "this_stack": {"electron_barrier_ev": 2.481, "hole_barrier_ev": 4.457, "r2scan_gap_at_one_k_point_ev": 1.157}, "mean_of_all_stacks": {"electron_barrier_ev": 2.685, "hole_barrier_ev": 4.253, "percent_with_a_gap": 60.0}, "partly_crystallised": false, "strongest_bragg_peak_of_the_cations": 0.18, "mean_atom_of_the_channel_faces": {"bonds_to_insulator_anions": 2.0, "bonds_to_insulator_cations": 0.0, "bonds_along_the_face": 0.0, "share_with_under_four_bonds": 0.0}, "largest_force_left_ev_angstrom": 0.546, "quench_ps": 13.8, "structure_from_learned_potential": {"lattice_angstrom": [[10.99, 0.0, 0.0], [0.0, 10.99, 0.0], [0.0, 0.0, 32.081]], "sites_fractional": [["Si", 0.0209, 0.0221, 0.4266], ["Si", 0.2325, 0.2203, 0.427], ["Si", 0.9851, 0.4577, 0.4346], ["Si", 0.2786, 0.7599, 0.4275], ["Si", 0.4783, 0.9697, 0.4289], ["Si", 0.7795, 0.2493, 0.4346], ["Si", 0.5115, 0.5057, 0.4311], ["Si", 0.7121, 0.7153, 0.435], ["Ge", 0.1231, 0.3665, 0.3861], ["Si", 0.378, 0.1167, 0.3864], ["Ge", 0.124, 0.8658, 0.3885], ["Si", 0.3813, 0.6186, 0.3856], ["Ge", 0.6249, 0.3576, 0.3922], ["Si", 0.8797, 0.1246, 0.3844], ["Ge", 0.6226, 0.862, 0.3876], ["Si", 0.8762, 0.6179, 0.395], ["Si", 0.9981, 0.2485, 0.3411], ["Ge", 0.2475, 0.9962, 0.3429], ["Si", 0.9936, 0.7429, 0.3463], ["Ge", 0.2489, 0.4984, 0.3434], ["Si", 0.4988, 0.2464, 0.3444], ["Ge", 0.7484, 0.9965, 0.3442], ["Si", 0.4984, 0.7459, 0.3419], ["Ge", 0.7497, 0.4961, 0.3469], ["Si", 0.1236, 0.1264, 0.2998], ["Si", 0.3764, 0.3736, 0.2998], ["Si", 0.1236, 0.6264, 0.2998], ["Si", 0.3764, 0.8736, 0.2998], ["Si", 0.6236, 0.1264, 0.2998], ["Si", 0.8764, 0.3736, 0.2998], ["Si", 0.6236, 0.6264, 0.2998], ["Si", 0.8764, 0.8736, 0.2998], ["Si", 0.9986, 0.0014, 0.2579], ["Si", 0.2514, 0.2486, 0.2579], ["Si", 0.9986, 0.5014, 0.2579], ["Si", 0.2514, 0.7486, 0.2579], ["Si", 0.4986, 0.0014, 0.2579], ["Si", 0.7514, 0.2486, 0.2579], ["Si", 0.4986, 0.5014, 0.2579], ["Si", 0.7514, 0.7486, 0.2579], ["Ge", 0.1236, 0.3736, 0.2151], ["Si", 0.3764, 0.1264, 0.2151], ["Ge", 0.1236, 0.8736, 0.2151], ["Si", 0.3764, 0.6264, 0.2151], ["Ge", 0.6236, 0.3736, 0.2151], ["Si", 0.8764, 0.1264, 0.2151], ["Ge", 0.6236, 0.8736, 0.2151], ["Si", 0.8764, 0.6264, 0.2151], ["Si", 0.9986, 0.2486, 0.1713], ["Ge", 0.2514, 0.0014, 0.1713], ["Si", 0.9986, 0.7486, 0.1713], ["Ge", 0.2514, 0.5014, 0.1713], ["Si", 0.4986, 0.2486, 0.1713], ["Ge", 0.7514, 0.0014, 0.1713], ["Si", 0.4986, 0.7486, 0.1713], ["Ge", 0.7514, 0.5014, 0.1713], ["Si", 0.1236, 0.1264, 0.1285], ["Si", 0.3764, 0.3736, 0.1285], ["Si", 0.1236, 0.6264, 0.1285], ["Si", 0.3764, 0.8736, 0.1285], ["Si", 0.6236, 0.1264, 0.1285], ["Si", 0.8764, 0.3736, 0.1285], ["Si", 0.6236, 0.6264, 0.1285], ["Si", 0.8764, 0.8736, 0.1285], ["Si", 0.9991, 0.0073, 0.0856], ["Si", 0.2526, 0.2482, 0.0848], ["Si", 0.0106, 0.4951, 0.0874], ["Si", 0.2498, 0.7515, 0.0852], ["Si", 0.5021, 0.0002, 0.088], ["Si", 0.7505, 0.2511, 0.0863], ["Si", 0.4977, 0.5095, 0.0862], ["Si", 0.7527, 0.7465, 0.0868], ["Ge", 0.1289, 0.3735, 0.0395], ["Si", 0.3961, 0.134, 0.045], ["Ge", 0.1303, 0.8859, 0.0426], ["Si", 0.3806, 0.6375, 0.0412], ["Ge", 0.6325, 0.3895, 0.0455], ["Si", 0.8807, 0.1382, 0.0422], ["Ge", 0.6222, 0.8729, 0.0454], ["Si", 0.9004, 0.6345, 0.0488], ["Si", 0.9776, 0.2799, 0.9961], ["Ge", 0.2832, 0.0, 0.0011], ["Si", 0.9877, 0.777, 0.0022], ["Ge", 0.2852, 0.4848, 0.9978], ["Si", 0.504, 0.2765, 0.0029], ["Ge", 0.7665, 0.9857, 0.0046], ["Si", 0.4847, 0.7807, 0.9974], ["Ge", 0.7874, 0.5041, 0.0057], ["O", 0.2352, 0.6304, 0.5524], ["Si", 0.3901, 0.3379, 0.4999], ["Si", 0.8897, 0.6933, 0.7077], ["Si", 0.5766, 0.9717, 0.7426], ["O", 0.285, 0.1696, 0.7601], ["O", 0.5191, 0.2096, 0.8313], ["O", 0.4462, 0.7327, 0.7887], ["O", 0.8896, 0.43, 0.7566], ["Sc", 0.6063, 0.6734, 0.7604], ["Sc", 0.0211, 0.3184, 0.6981], ["O", 0.9389, 0.3361, 0.6353], ["O", 0.2803, 0.2753, 0.4724], ["O", 0.0446, 0.9535, 0.8023], ["O", 0.7576, 0.9672, 0.5299], ["O", 0.1711, 0.8929, 0.9085], ["Sc", 0.0999, 0.3624, 0.5263], ["O", 0.839, 0.9486, 0.8536], ["O", 0.8326, 0.8046, 0.6797], ["O", 0.2788, 0.5316, 0.9463], ["O", 0.6978, 0.9832, 0.6485], ["O", 0.1251, 0.1241, 0.4404], ["O", 0.6859, 0.0211, 0.9578], ["O", 0.59, 0.1063, 0.5805], ["O", 0.7749, 0.6515, 0.7375], ["O", 0.6801, 0.3048, 0.7694], ["O", 0.0463, 0.1338, 0.6115], ["Si", 0.4328, 0.1836, 0.8717], ["O", 0.7149, 0.1793, 0.8934], ["O", 0.5559, 0.7224, 0.9579], ["Sc", 0.3663, 0.5645, 0.7995], ["O", 0.1756, 0.9499, 0.7218], ["O", 0.6983, 0.6233, 0.8137], ["Sc", 0.3526, 0.4738, 0.8945], ["O", 0.8609, 0.1183, 0.7995], ["Si", 0.4807, 0.2567, 0.6575], ["O", 0.0381, 0.0978, 0.8605], ["Sc", 0.4988, 0.3426, 0.7596], ["O", 0.9297, 0.9786, 0.9293], ["O", 0.723, 0.5765, 0.6046], ["O", 0.8656, 0.8572, 0.9957], ["O", 0.2903, 0.9203, 0.7963], ["O", 0.9283, 0.5819, 0.6775], ["O", 0.4875, 0.6184, 0.5928], ["O", 0.8724, 0.363, 0.4432], ["O", 0.3386, 0.0842, 0.547], ["O", 0.395, 0.3053, 0.8951], ["Si", 0.0576, 0.0138, 0.7006], ["Si", 0.6826, 0.6887, 0.9335], ["O", 0.2236, 0.5371, 0.625], ["O", 0.7656, 0.6077, 0.9639], ["O", 0.4613, 0.3537, 0.6193], ["Si", 0.631, 0.131, 0.9302], ["O", 0.6985, 0.0558, 0.7442], ["O", 0.8822, 0.3872, 0.9839], ["O", 0.4451, 0.2906, 0.7043], ["O", 0.3353, 0.3883, 0.7822], ["Sc", 0.6989, 0.2424, 0.8361], ["O", 0.1107, 0.0458, 0.5277], ["Sc", 0.3702, 0.4957, 0.5926], ["O", 0.9675, 0.9225, 0.5793], ["O", 0.6233, 0.8474, 0.717], ["O", 0.1015, 0.1538, 0.6942], ["O", 0.5147, 0.5222, 0.7579], ["Si", 0.8629, 0.8833, 0.8991], ["Si", 0.9827, 0.7805, 0.5627], ["O", 0.0574, 0.4607, 0.4785], ["Si", 0.8367, 0.0984, 0.7488], ["Si", 0.6953, 0.8497, 0.6699], ["Sc", 0.3126, 0.0996, 0.7038], ["Sc", 0.8157, 0.4834, 0.6446], ["Sc", 0.8774, 0.5842, 0.7883], ["O", 0.7318, 0.7788, 0.4799], ["O", 0.3961, 0.3661, 0.9892], ["O", 0.1993, 0.9516, 0.5966], ["Sc", 0.0796, 0.0732, 0.9219], ["O", 0.3816, 0.1517, 0.6437], ["O", 0.5008, 0.0884, 0.9068], ["O", 0.2028, 0.6774, 0.8016], ["O", 0.2395, 0.6919, 0.471], ["O", 0.0597, 0.7328, 0.9604], ["O", 0.4995, 0.2541, 0.518], ["Sc", 0.6259, 0.1042, 0.5129], ["O", 0.1361, 0.2563, 0.8084], ["O", 0.6191, 0.7595, 0.6411], ["O", 0.0026, 0.5737, 0.8303], ["O", 0.7571, 0.1843, 0.4797], ["O", 0.374, 0.8682, 0.4399], ["O", 0.6126, 0.6072, 0.4454], ["Sc", 0.1372, 0.8268, 0.7701], ["Si", 0.2322, 0.9876, 0.5471], ["Si", 0.6332, 0.5404, 0.8505], ["O", 0.7019, 0.4121, 0.8491], ["O", 0.9614, 0.778, 0.8878], ["O", 0.4835, 0.5301, 0.8477], ["Si", 0.0648, 0.9884, 0.6114], ["O", 0.7438, 0.8128, 0.9164], ["O", 0.068, 0.7717, 0.522], ["Si", 0.7788, 0.3547, 0.736], ["O", 0.5405, 0.938, 0.7902], ["O", 0.3905, 0.8828, 0.9759], ["O", 0.2412, 0.4945, 0.846], ["O", 0.6293, 0.773, 0.5581], ["Si", 0.9375, 0.2281, 0.6001], ["O", 0.1501, 0.3689, 0.7326], ["O", 0.4434, 0.452, 0.4733], ["O", 0.8507, 0.7435, 0.5482], ["O", 0.7292, 0.4113, 0.6936], ["O", 0.9339, 0.0066, 0.7286], ["O", 0.3124, 0.3723, 0.543], ["O", 0.284, 0.8617, 0.527], ["O", 0.5356, 0.0203, 0.4713], ["Si", 0.2113, 0.7377, 0.5177], ["O", 0.2521, 0.0663, 0.9523], ["Si", 0.9442, 0.0264, 0.8304], ["O", 0.1626, 0.6676, 0.886], ["Si", 0.4215, 0.865, 0.8111], ["O", 0.8599, 0.2268, 0.7234], ["Sc", 0.4263, 0.1994, 0.5774], ["O", 0.0335, 0.9426, 0.6576], ["O", 0.0585, 0.4743, 0.5692], ["O", 0.0431, 0.6984, 0.5991], ["Si", 0.6184, 0.678, 0.5977], ["Si", 0.1406, 0.602, 0.8411], ["O", 0.0332, 0.2117, 0.9571], ["O", 0.9907, 0.7233, 0.7442], ["O", 0.4661, 0.0264, 0.7175], ["O", 0.3138, 0.0951, 0.8639], ["Sc", 0.1953, 0.0861, 0.8155], ["Sc", 0.9322, 0.0577, 0.521], ["O", 0.6479, 0.6045, 0.895], ["Si", 0.2191, 0.3025, 0.7709], ["Si", 0.6781, 0.1076, 0.6215], ["Sc", 0.3516, 0.9488, 0.908], ["O", 0.9585, 0.25, 0.55], ["O", 0.4264, 0.8596, 0.8612], ["O", 0.6205, 0.2058, 0.6539], ["O", 0.8098, 0.1537, 0.6048], ["Si", 0.7381, 0.8197, 0.5282], ["O", 0.9441, 0.9845, 0.4671], ["Si", 0.1344, 0.5843, 0.5892], ["Si", 0.0904, 0.7697, 0.9117], ["O", 0.5873, 0.2332, 0.9641]]}, "structure_after_r2scan": {"lattice_angstrom": [[10.99, 0.0, 0.0], [0.0, 10.99, 0.0], [0.0, 0.0, 32.081]], "sites_fractional": [["Si", 0.0174, 0.0196, 0.423], ["Si", 0.2254, 0.2186, 0.4244], ["Si", 0.9794, 0.4593, 0.432], ["Si", 0.2768, 0.7616, 0.4263], ["Si", 0.4741, 0.9713, 0.4261], ["Si", 0.7783, 0.248, 0.4323], ["Si", 0.5086, 0.505, 0.428], ["Si", 0.7067, 0.7146, 0.4312], ["Ge", 0.1195, 0.3679, 0.385], ["Si", 0.3745, 0.1182, 0.3852], ["Ge", 0.1223, 0.8633, 0.3875], ["Si", 0.3777, 0.619, 0.3847], ["Ge", 0.622, 0.355, 0.3914], ["Si", 0.8778, 0.1244, 0.3825], ["Ge", 0.6198, 0.8636, 0.3859], ["Si", 0.874, 0.6196, 0.3944], ["Si", 0.9972, 0.2482, 0.34], ["Ge", 0.246, 0.9951, 0.3421], ["Si", 0.9921, 0.7415, 0.3451], ["Ge", 0.2477, 0.4979, 0.3424], ["Si", 0.4972, 0.2451, 0.3433], ["Ge", 0.7473, 0.9961, 0.3428], ["Si", 0.4963, 0.7452, 0.341], ["Ge", 0.749, 0.4956, 0.3464], ["Si", 0.1236, 0.1264, 0.2998], ["Si", 0.3764, 0.3736, 0.2998], ["Si", 0.1236, 0.6264, 0.2998], ["Si", 0.3764, 0.8736, 0.2998], ["Si", 0.6236, 0.1264, 0.2998], ["Si", 0.8764, 0.3736, 0.2998], ["Si", 0.6236, 0.6264, 0.2998], ["Si", 0.8764, 0.8736, 0.2998], ["Si", 0.9986, 0.0014, 0.2579], ["Si", 0.2514, 0.2486, 0.2579], ["Si", 0.9986, 0.5014, 0.2579], ["Si", 0.2514, 0.7486, 0.2579], ["Si", 0.4986, 0.0014, 0.2579], ["Si", 0.7514, 0.2486, 0.2579], ["Si", 0.4986, 0.5014, 0.2579], ["Si", 0.7514, 0.7486, 0.2579], ["Ge", 0.1236, 0.3736, 0.2151], ["Si", 0.3764, 0.1264, 0.2151], ["Ge", 0.1236, 0.8736, 0.2151], ["Si", 0.3764, 0.6264, 0.2151], ["Ge", 0.6236, 0.3736, 0.2151], ["Si", 0.8764, 0.1264, 0.2151], ["Ge", 0.6236, 0.8736, 0.2151], ["Si", 0.8764, 0.6264, 0.2151], ["Si", 0.9986, 0.2486, 0.1713], ["Ge", 0.2514, 0.0014, 0.1713], ["Si", 0.9986, 0.7486, 0.1713], ["Ge", 0.2514, 0.5014, 0.1713], ["Si", 0.4986, 0.2486, 0.1713], ["Ge", 0.7514, 0.0014, 0.1713], ["Si", 0.4986, 0.7486, 0.1713], ["Ge", 0.7514, 0.5014, 0.1713], ["Si", 0.1236, 0.1264, 0.1285], ["Si", 0.3764, 0.3736, 0.1285], ["Si", 0.1236, 0.6264, 0.1285], ["Si", 0.3764, 0.8736, 0.1285], ["Si", 0.6236, 0.1264, 0.1285], ["Si", 0.8764, 0.3736, 0.1285], ["Si", 0.6236, 0.6264, 0.1285], ["Si", 0.8764, 0.8736, 0.1285], ["Si", 0.9976, 0.0073, 0.0853], ["Si", 0.2503, 0.2493, 0.0849], ["Si", 0.0078, 0.4972, 0.0872], ["Si", 0.2477, 0.7524, 0.0853], ["Si", 0.5, 0.0024, 0.0876], ["Si", 0.749, 0.2515, 0.086], ["Si", 0.498, 0.5087, 0.0861], ["Si", 0.7502, 0.7488, 0.0865], ["Ge", 0.1243, 0.3727, 0.0396], ["Si", 0.3917, 0.1352, 0.044], ["Ge", 0.1253, 0.884, 0.0415], ["Si", 0.3776, 0.6367, 0.0417], ["Ge", 0.6299, 0.3877, 0.0442], ["Si", 0.8763, 0.1366, 0.0414], ["Ge", 0.6191, 0.8758, 0.0442], ["Si", 0.8942, 0.634, 0.0479], ["Si", 0.9732, 0.2781, 0.9963], ["Ge", 0.278, 1.0, 0.001], ["Si", 0.9787, 0.7777, 0.0015], ["Ge", 0.2782, 0.486, 0.9993], ["Si", 0.4961, 0.2796, 0.0017], ["Ge", 0.7599, 0.9893, 0.0014], ["Si", 0.4784, 0.7815, 0.9983], ["Ge", 0.7846, 0.5019, 0.0047], ["O", 0.2203, 0.6403, 0.5511], ["Si", 0.3808, 0.3412, 0.4967], ["Si", 0.87, 0.7031, 0.7099], ["Si", 0.5639, 0.9737, 0.7411], ["O", 0.2848, 0.1896, 0.7493], ["O", 0.4918, 0.2209, 0.8297], ["O", 0.4168, 0.7344, 0.785], ["O", 0.8403, 0.4215, 0.7662], ["Sc", 0.5793, 0.6744, 0.7595], ["Sc", 0.0015, 0.2782, 0.6842], ["O", 0.9094, 0.3382, 0.6286], ["O", 0.2713, 0.2773, 0.4697], ["O", 0.0292, 0.9548, 0.8023], ["O", 0.742, 0.9674, 0.5263], ["O", 0.1628, 0.8882, 0.9064], ["Sc", 0.0926, 0.3601, 0.522], ["O", 0.8249, 0.952, 0.8539], ["O", 0.8039, 0.8096, 0.6814], ["O", 0.2575, 0.5333, 0.9479], ["O", 0.6815, 0.9881, 0.6452], ["O", 0.1207, 0.1205, 0.4387], ["O", 0.6826, 0.0272, 0.9529], ["O", 0.5601, 0.0946, 0.5772], ["O", 0.7645, 0.6623, 0.7443], ["O", 0.6457, 0.2856, 0.7636], ["O", 0.9995, 0.1302, 0.6134], ["Si", 0.4121, 0.1882, 0.8717], ["O", 0.6934, 0.1928, 0.8887], ["O", 0.5498, 0.7226, 0.9591], ["Sc", 0.3397, 0.5642, 0.7985], ["O", 0.1684, 0.9341, 0.7188], ["O", 0.6546, 0.6478, 0.8164], ["Sc", 0.3168, 0.4751, 0.8947], ["O", 0.8488, 0.1184, 0.7981], ["Si", 0.4659, 0.2696, 0.6543], ["O", 0.0257, 0.1012, 0.86], ["Sc", 0.4614, 0.3337, 0.7573], ["O", 0.9215, 0.9772, 0.9281], ["O", 0.7069, 0.584, 0.603], ["O", 0.8567, 0.8573, 0.9933], ["O", 0.2743, 0.9291, 0.7941], ["O", 0.9014, 0.5931, 0.6785], ["O", 0.4717, 0.6226, 0.5895], ["O", 0.869, 0.3624, 0.442], ["O", 0.3006, 0.1054, 0.545], ["O", 0.3715, 0.3089, 0.8949], ["Si", 0.0492, 0.9942, 0.6981], ["Si", 0.6723, 0.6847, 0.9336], ["O", 0.2091, 0.5422, 0.6226], ["O", 0.7598, 0.6015, 0.9615], ["O", 0.4435, 0.3564, 0.6132], ["Si", 0.6192, 0.1369, 0.9272], ["O", 0.6963, 0.0384, 0.7423], ["O", 0.8778, 0.3846, 0.9826], ["O", 0.4484, 0.3322, 0.6979], ["O", 0.291, 0.407, 0.7708], ["Sc", 0.6721, 0.2556, 0.832], ["O", 0.0793, 0.0517, 0.526], ["Sc", 0.3534, 0.5016, 0.5886], ["O", 0.9422, 0.9158, 0.5779], ["O", 0.5909, 0.8485, 0.7129], ["O", 0.1023, 0.1298, 0.6878], ["O", 0.4978, 0.5175, 0.7624], ["Si", 0.8521, 0.8821, 0.8985], ["Si", 0.9624, 0.7776, 0.5593], ["O", 0.0523, 0.465, 0.476], ["Si", 0.8286, 0.0947, 0.748], ["Si", 0.6711, 0.855, 0.6678], ["Sc", 0.2987, 0.0848, 0.6998], ["Sc", 0.7994, 0.4923, 0.6441], ["Sc", 0.8263, 0.5694, 0.7975], ["O", 0.7142, 0.7845, 0.4756], ["O", 0.3908, 0.3712, 0.9869], ["O", 0.1714, 0.966, 0.5951], ["Sc", 0.0716, 0.0721, 0.9217], ["O", 0.364, 0.1628, 0.6447], ["O", 0.4874, 0.0929, 0.9046], ["O", 0.1782, 0.6757, 0.802], ["O", 0.2332, 0.6999, 0.4705], ["O", 0.0472, 0.7323, 0.9589], ["O", 0.4871, 0.2542, 0.5157], ["Sc", 0.6139, 0.1074, 0.5108], ["O", 0.1136, 0.2424, 0.7972], ["O", 0.5982, 0.7676, 0.6372], ["O", 0.9748, 0.5743, 0.8299], ["O", 0.7568, 0.18, 0.4779], ["O", 0.3718, 0.8694, 0.4387], ["O", 0.6118, 0.6034, 0.4425], ["Sc", 0.1187, 0.8243, 0.7698], ["Si", 0.2024, 1.0, 0.5456], ["Si", 0.5977, 0.552, 0.8507], ["O", 0.6791, 0.4323, 0.8405], ["O", 0.9523, 0.7801, 0.8855], ["O", 0.4499, 0.5352, 0.8495], ["Si", 0.0334, 0.986, 0.61], ["O", 0.7347, 0.8065, 0.9147], ["O", 0.0518, 0.7749, 0.5195], ["Si", 0.7533, 0.347, 0.7356], ["O", 0.5235, 0.9357, 0.7878], ["O", 0.3842, 0.882, 0.9756], ["O", 0.2111, 0.4847, 0.8431], ["O", 0.6132, 0.7756, 0.5543], ["Si", 0.9062, 0.2304, 0.5933], ["O", 0.1067, 0.3544, 0.7219], ["O", 0.4387, 0.4523, 0.4702], ["O", 0.8334, 0.7394, 0.5423], ["O", 0.7215, 0.4109, 0.6925], ["O", 0.9303, 0.0091, 0.7273], ["O", 0.3022, 0.3804, 0.5387], ["O", 0.2615, 0.8757, 0.5263], ["O", 0.5285, 0.0254, 0.4687], ["Si", 0.1966, 0.7472, 0.5163], ["O", 0.2441, 0.0612, 0.9514], ["Si", 0.9297, 0.0294, 0.8305], ["O", 0.1452, 0.6583, 0.8853], ["Si", 0.4023, 0.867, 0.8089], ["O", 0.8445, 0.2243, 0.7219], ["Sc", 0.4088, 0.2035, 0.5744], ["O", 0.0131, 0.9277, 0.6554], ["O", 0.0548, 0.4696, 0.5659], ["O", 0.0194, 0.6919, 0.5954], ["Si", 0.6018, 0.6839, 0.5948], ["Si", 0.1142, 0.5963, 0.8401], ["O", 0.0287, 0.2107, 0.9567], ["O", 0.9842, 0.7492, 0.7373], ["O", 0.4637, 0.0487, 0.717], ["O", 0.2955, 0.0969, 0.8639], ["Sc", 0.1772, 0.0844, 0.8159], ["Sc", 0.9044, 0.0637, 0.5126], ["O", 0.6244, 0.6003, 0.8966], ["Si", 0.1897, 0.3035, 0.7602], ["Si", 0.6533, 0.1074, 0.6165], ["Sc", 0.3413, 0.9468, 0.9079], ["O", 0.9443, 0.2524, 0.5453], ["O", 0.4092, 0.8602, 0.8588], ["O", 0.6018, 0.2105, 0.6479], ["O", 0.7751, 0.1611, 0.5935], ["Si", 0.7216, 0.82, 0.5241], ["O", 0.9346, 0.9784, 0.4619], ["Si", 0.1193, 0.5855, 0.5865], ["Si", 0.0793, 0.7671, 0.9106], ["O", 0.5762, 0.2362, 0.9618]]}, "definitions": "The barrier for holes is the channel's valence edge less the insulator's, and that for electrons is the insulator's conduction edge less the channel's. By our own rule, the glass's valence edge passes over one filled level for every 20 anions, which in oxides usually puts it 0.2 to 0.7 eV under the highest, and with nitrogen can put it further. Its conduction edge passes over up to as many empty levels that are spread over fewer than ten atoms.", "run_times": ["r²SCAN and HSE06 on the channel's crystal in our DFT code (8 atoms): 120 s on 16 vCPUs (Intel Xeon).", "melt, quench and vibrations of the glass with PET-MAD, 6 runs (112 atoms): 978 to 3,005 s each on 4 vCPUs (AMD EPYC, Intel Xeon).", "r²SCAN relaxation of the glass in our DFT code, 6 runs (112 atoms): 117 to 459 s each on 16 vCPUs (AMD EPYC).", "levels of the glass in our DFT code, once with HSE06 and twice with dielectric-dependent PBE0, 6 runs (112 atoms): 226 to 379 s each on 16 vCPUs (AMD EPYC, Intel Xeon).", "melt and quench of the insulator on the channel with PET-MAD, 10 runs (230 atoms): 739 to 1,577 s each on 16 vCPUs (AMD EPYC, Intel Xeon).", "r²SCAN relaxation of the stack in our DFT code, 10 runs (230 atoms): 139 to 426 s each on 16 vCPUs (AMD EPYC, Intel Xeon)."]}